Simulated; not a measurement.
{"formula": "Pb3P2S8", "space_group": "P2_13", "property": "orbital make-up of the electronic states", "method": {"name": "r²SCAN+rVV10, with Löwdin's projections of the states", "program": "our DFT code", "known_error": "In our tests on 61 crystals, our DFT code and VASP agreed within 0.05 eV on a centre and 1 point on a share nine times in ten, but another choice of orbitals often changes a share by 10 to 60% of itself, and typically moves a centre by 0.1 eV, or by 0.3 for an early metal's d and 0.7 for a metal's p."}, "notes": ["Our DFT code projects the states on free atoms' orbitals, made orthogonal by Löwdin's method, and our own script averages over energy, so counts and shares are approximate.", "A shell's centre is the mean energy of the middle 80% of its filled states, over all its element's atoms, and its marks are the means around their 10% and 90% points. Its count includes its share of the bonds, so a formally empty shell has one too.", "Energies are from the valence-band top, and states are counted down to −17 eV. A shell may have gaps between its marks, so its centre is a mean and needn't be a level. Weight in a distant band can pull a mark far out, and the centre too.", "The shares of the highest filled and the lowest empty state are means over any states that are degenerate with them. Those within 0.3 eV can differ, since a flatter band nearby can outweigh that state.", "The rest of the states lies in shells that aren't named, such as most elements' outer s, or in no orbital, as between the atoms.", "These states are calculated without spin–orbit coupling, which would split Pb 6p.", "The remaining notes are on the crystal's structure and ground state.", "The gap in r²SCAN+rVV10 is typically 20 to 30% too narrow, by our tests.", "With spin–orbit coupling a gap in r²SCAN+rVV10 is usually too narrow, so it needn't be nearer the real one than the gap without."], "caution": "The crystal's structure or ground state is in some doubt; see the notes after the results.", "values": {"filled_shells": {"Pb 6s": {"electrons_per_atom": 2.0, "centre_eV": -6.62, "lower_mark_eV": -8.6, "upper_mark_eV": -1.2}, "Pb 6p": {"electrons_per_atom": 1.4, "centre_eV": null, "lower_mark_eV": null, "upper_mark_eV": -1.2}, "P 3p": {"electrons_per_atom": 2.8, "centre_eV": null, "lower_mark_eV": null, "upper_mark_eV": -4.0}, "S 3p": {"electrons_per_atom": 4.6, "centre_eV": -2.21, "lower_mark_eV": -6.1, "upper_mark_eV": -0.3}}, "shares_within_0.3_eV_of_the_valence_band_top_percent": {"S 3p": 92, "Pb 6s": 5, "Pb 6p": 1, "the rest": 2}, "shares_within_0.3_eV_of_the_conduction_band_bottom_percent": {"Pb 6p": 57, "S 3p": 21, "P 3p": 4, "Pb 6s": 1, "the rest": 18}, "shares_of_the_highest_filled_state_percent": {"S 3p": 90, "Pb 6s": 6, "Pb 6p": 1, "the rest": 2}, "shares_of_the_lowest_empty_state_percent": {"Pb 6p": 57, "S 3p": 21, "P 3p": 3, "the rest": 19}}, "structure": {"cell": {"a": 10.931}, "sites": [["Pb", "12b", 0.0071, 0.2753, 0.8878], ["P", "4a", 0.4014, 0.4014, 0.4014], ["P", "4a", 0.6765, 0.6765, 0.6765], ["S", "4a", 0.2936, 0.2936, 0.2936], ["S", "4a", 0.7864, 0.7864, 0.7864], ["S", "12b", 0.0081, 0.745, 0.342], ["S", "12b", 0.0197, 0.701, 0.0377]], "relaxed_in": "r²SCAN+rVV10", "starting_structure": "a calculated one from the Materials Project"}, "ground_state": {"method": "r²SCAN+rVV10", "program": "our DFT code", "energy_above_hull_meV_per_atom": 0, "magnetic_order": "none"}, "notes_on_the_results": {"notes": ["Part of Pb 6p lies far down, among the s bands, which pull its lower mark down to −12.1 eV, and can pull its centre too, which comes out at −3.55 eV, so neither is given as a value.", "Part of P 3p lies far down, among the s bands, which pull its lower mark down to −12.8 eV, and can pull its centre too, which comes out at −7.53 eV, so neither is given as a value.", "The remaining notes are on the crystal's structure and ground state.", "The ground state's band edges weren't searched for again with spin–orbit coupling, so its gap with that may be too wide."]}, "run_times": {"this_property": ["Our DFT code, r²SCAN+rVV10 single point with density of states (52 atoms, 3×3×3 k-mesh, 5×5×5 k-mesh for the density of states): 4.3 min on 16 vCPUs (Intel Xeon)."]}}